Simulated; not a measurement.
{"formula": "EuAl2Cl8", "space_group": "P2/c", "property": "magnetic ground state among collinear orders", "method": {"name": "r²SCAN+rVV10", "program": "dft", "known_error": "On compounds whose moments are Eu's in our tests, it told rightly whether a magnet has a net moment or is an antiferromagnet in 40 of 65, gave a net moment to 25 of the 51 antiferromagnets, and gave moments to all 6 that have no magnetic order. Its competing phases and elements may have used one too. Put on one zero, their energies agreed within 0.13 meV per atom in nine of ten, but about one magnetic run in fifty ended in another state."}, "notes": ["The moments are spins alone, and a site's is that within a sphere whose radius is about 0.4 of its atom's shortest bond.", "r²SCAN can make the volume of a compound of divalent Eu 5% too small.", "r²SCAN puts europium's filled 4f states too high, so the real gap may be much wider than r²SCAN's."], "caution": "Some of these results are doubtful; see the notes after them.", "structure": {"cell": {"a": 6.687, "b": 6.927, "c": 12.783, "beta": 92.29}, "sites": [["Eu", "2e", 0, 0.1696, 0.25], ["Al", "4g", 0.1807, 0.2559, 0.9137], ["Cl", "4g", 0.1242, 0.1697, 0.6185], ["Cl", "4g", 0.2645, 0.4924, 0.3278], ["Cl", "4g", 0.2329, 0.327, 0.076], ["Cl", "4g", 0.351, 0.0086, 0.8676]], "relaxed_in": "r²SCAN+rVV10", "starting_structure": "a calculated one from the Materials Project"}, "values": {"magnetic_order": "ferromagnetic", "kind_of_order_is_decided_in_this_method": false, "net_moment_μB_per_formula_unit": 7.0, "magnetisation_T": 0.28, "site_moments_μB": {"Eu": 6.9}, "list_of_orders": [{"order": "parallel spins", "energy_meV_per_magnetic_atom": 0}, {"order": "spins opposed in all of the Eu–Eu pairs at 6.69 Å, none at 6.81 Å and none at 6.93 Å", "energy_meV_per_magnetic_atom": 0.0}, {"order": "spins opposed in none of the Eu–Eu pairs at 6.69 Å, half at 6.81 Å and none at 6.93 Å", "energy_meV_per_magnetic_atom": 0.0}, {"order": "spins opposed in all of the Eu–Eu pairs at 6.69 Å, half at 6.81 Å and none at 6.93 Å", "energy_meV_per_magnetic_atom": 0.1}]}, "ground_state": {"method": "r²SCAN+rVV10", "program": "dft", "energy_above_hull_meV_per_atom": 0}, "notes_on_the_results": {"notes": ["By their coarse meshes of k-points, the list's energies can be several meV off.", "The lowest orders that were compared lie within 1 meV per magnetic atom of each other, so in this method the crystal would order only below about 10 K, if at all, unless other pairs of spins couple more strongly.", "The magnetic order is undecided, since the lowest states are too close to rank with confidence. One of them has opposed spins and no net moment, and the values are for another.", "This is the lowest state found from 17 collinear starts. The list's distances and energies, per Eu, are from rougher runs with fewer k-points, on the structure relaxed from parallel spins. The gap depends on the order: in r²SCAN+rVV10 and on the same k-points, another state, with opposed spins and no net moment, has a gap that is 0.10 eV wider. The list leaves out further states, from +0.1 up."]}}